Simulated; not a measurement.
{"formula": "HfNi2Rh", "space_group": "P4/mmm", "property": "magnetic ground state among collinear orders", "method": {"name": "r²SCAN", "program": "dft", "known_error": "On metals of V to Ni other than oxides and halides in our tests, it told rightly whether a magnet has a net moment or is an antiferromagnet in 82 of 96, made strong magnets' net moments 14% too large on average, and gave moments to 13 of 22 that have no magnetic order. Its competing phases and elements may have used any of our builds. Put on one zero, their energies agreed within 0.13 meV per atom in nine of ten, but about one magnetic run in fifty ended in another state."}, "notes": ["The moments are spins alone, and a site's is that within a sphere whose radius is about 0.4 of its atom's shortest bond.", "The values with spin–orbit coupling rest on a further run, with no atom moved and the spins started along c. All the others leave it out.", "Moments that are too large can reverse the polarisation's sign, as they do in iron.", "In our tests r²SCAN made most magnetic metals' net moments too large, a few by over half. A weak moment can be several times too large, and even a large one may not be real."], "caution": "Some of these results are doubtful; see the notes after them.", "values": {"magnetic_order": "ferromagnetic", "kind_of_order_is_decided_in_this_method": true, "net_moment_μB_per_formula_unit": 0.68, "magnetisation_T": 0.15, "site_moments_μB": {"Hf": -0.07, "Ni": 0.37, "Rh": 0.17}, "spin_polarisation_at_fermi_level_percent": -67, "with_spin_orbit": {"sizes_of_spin_moments_μB": {"Ni": 0.38, "Rh": 0.17}, "net_spin_moment_μB_per_formula_unit": 0.7}, "without_it_on_the_same_k_points": {"sizes_of_spin_moments_μB": {"Ni": 0.38, "Rh": 0.17}, "net_spin_moment_μB_per_formula_unit": 0.69}, "list_of_orders": [{"order": "parallel spins", "energy_meV_per_magnetic_atom": 0}, {"order": "no moments", "energy_meV_per_magnetic_atom": 20}]}, "structure": {"cell": {"a": 3.752, "c": 3.835}, "sites": [["Hf", "1a", 0, 0, 0], ["Ni", "2e", 0, 0.5, 0.5], ["Rh", "1c", 0.5, 0.5, 0]], "relaxed_in": "r²SCAN", "starting_structure": "a calculated one from the Alexandria database"}, "ground_state": {"method": "r²SCAN", "program": "dft", "energy_above_hull_meV_per_atom": 0}, "notes_on_the_results": {"notes": ["By their coarse meshes of k-points, the list's energies can be several meV off.", "The polarisation is averaged over about 0.1 eV, and is negative since it favours the minority spin.", "DFT often gives a metal weak moments that the real one lacks, so this one's may not be real.", "This is the lowest state found from nine collinear starts. The list's distances and energies, per Ni, are from rougher runs with fewer k-points, on the structure relaxed from parallel spins. With the two compared states relaxed and with the full k-points, the best other state lies 17.4 meV per Ni higher."]}}